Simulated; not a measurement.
{"material": "Pt(001) on BeO(10−10) (wurtzite structure)", "family": "metal films on oxides and halides", "design": {"metal": "Pt(001)", "substrate": "BeO(10-10)"}, "interface": "Pt(001) on BeO(10−10) (wurtzite structure)", "metal_structure": "fcc", "model": "A clean film on a clean face, at 0 K. It is strained to a common cell with at least six of its atoms to a layer, and never to a smaller one or a multiple of that, even where the two lattices match, so it usually meets the face at many different sites. The work of adhesion is the work to part them, or twice the metal's surface energy if that is less. The contact angle follows from it by the Young–Dupré equation.", "method": "r²SCAN+rVV10 with PAW at 450 eV, in the DFT code. The learned potential PET-MAD searched for the face's reconstruction and the film's placing, and DFT relaxed the lowest that it found, with the ceramic's lower half held and the film's outer layers rigid. There is no dipole correction. Each material's crystal and surface energy, and an insulator's band edges, were calculated once beforehand, and aren't among this design's timed runs.", "check_against_measurements": {"summary": "The work of adhesion was compared with published wetting, mostly read at second hand (Harding 1970, Ogino 1973, Li 1992, Gladkikh 2015, and others). Nearly all is of liquid drops, whose works were divided by 0.78, the median ratio of the liquids' measured tensions to the calculated surface energies. On 46 pairs, changes were 0.73 J/m² off, against 0.84 for predicting none, but changes of substrate alone were no better than predicting none, and Fe, Co and Ni on silica came out about 1 J/m² too low. So the least change is supported only for a change of metal. A single contact angle, fitted to all pairs, does better, at 0.60. Pairs that reacted in the laboratory were left out, though some are allowed here, such as Ti on MgO. The angle was not scored, and the height and the barrier are unchecked. Three pairs that were found later, on Y₂O₃ and BaTiO₃, were missed by 0.4 to 0.6 J/m², and leave those figures nearly as they are. Only 16 of the listed crystals were compared, so the rest are unchecked, as are films of Sb, Bi and compounds.", "properties": {"work of adhesion": {"bar": "missed, with an error in a change of 0.73 J/m² where at most 0.45 was allowed, and 73% of signs right where 80% were needed", "least_change_taken_as_resolved": "0.8 J/m²"}}, "failed": {"a work of adhesion's change between two substrates": "an error in a change of 0.68 J/m², against a bar of 0.45 and 0.60 for predicting no change"}}, "work_of_adhesion_J_per_m2": 0.92, "work_to_part_J_per_m2": 0.92, "work_to_part_before_sides_relax_J_per_m2": 1.41, "work_to_part_by_PET_MAD_J_per_m2": 0.42, "given_back_as_sides_relax_J_per_m2": {"film": 0.15, "ceramic": 0.34}, "contact_angle_degrees": 129, "metal_surface_energy_J_per_m2": 2.5, "ceramic_surface_energy_mean_of_both_faces_J_per_m2": 1.71, "first_layer_above_highest_ceramic_atom_angstrom": 2.23, "first_layer_to_nearest_ceramic_atom": {"Pt–Be": {"least_angstrom": 2.42, "mean_angstrom": 2.73, "film_atoms": 12, "film_atoms_near_the_least": 8, "near_means_within_angstrom": 0.35}, "Pt–O": {"least_angstrom": 2.16, "mean_angstrom": 2.68, "film_atoms": 12, "film_atoms_near_the_least": 4, "near_means_within_angstrom": 0.35}}, "in_the_top_angstrom_of_a_cell_of_the_bare_face": "2 O and 2 Be", "area_angstrom2": 93.8, "film_principal_strains": [0.0514, -0.0355], "angle_as_laid_between_film_shortest_in_plane_bond_and_face_shortest_repeat_degrees": 22.1, "k_mesh": [3, 3, 1], "electron_barrier_with_HSE06_edges_eV": 6.04, "ceramic_HSE06_gap_on_its_mesh_eV": 9.63, "barrier_range_over_the_middle_atoms_eV": 0.54, "barrier_definition": "The bulk's HSE06 conduction edge, lined up on the electrostatic potential at the slab's middle atoms, less the slab's r²SCAN+rVV10 Fermi level. The range is the span of those atoms' line-ups. That span is between single sites of a thin, relaxed slab, and isn't the mean's error. In 173 test designs the innermost atoms alone moved the mean by at most about 0.25 eV.", "bulk_HSE06_and_r2SCAN_edges_seconds_on_16_CPUs": 11, "structure_relaxed_by_PET_MAD": {"cell_angstrom": [[0.0, 8.725, 0.0], [-10.747, -4.362, 0.0], [0.0, 0.0, 26.895]], "elements": ["Be", "Be", "Be", "Be", "Be", "Be", "Be", "Be", "O", "O", "O", "O", "O", "O", "O", "O", "Be", "Be", "Be", "Be", "Be", "Be", "Be", "Be", "O", "O", "O", "O", "O", "O", "O", "O", "Be", "Be", "Be", "Be", "Be", "Be", "Be", "Be", "O", "O", "O", "O", "O", "O", "O", "O", "Be", "Be", "Be", "Be", "Be", "Be", "Be", "Be", "O", "O", "O", "O", "O", "O", "O", "O", "Be", "Be", "Be", "Be", "Be", "Be", "Be", "Be", "O", "O", "O", "O", "O", "O", "O", "O", "Be", "Be", "Be", "Be", "Be", "Be", "Be", "Be", "O", "O", "O", "O", "O", "O", "O", "O", "Be", "Be", "Be", "Be", "Be", "Be", "Be", "Be", "O", "O", "O", "O", "O", "O", "O", "O", "Be", "Be", "Be", "Be", "Be", "Be", "Be", "Be", "O", "O", "O", "O", "O", "O", "O", "O", "Pt", "Pt", "Pt", "Pt", "Pt", "Pt", "Pt", "Pt", "Pt", "Pt", "Pt", "Pt", "Pt", "Pt", "Pt", "Pt", "Pt", "Pt", "Pt", "Pt", "Pt", "Pt", "Pt", "Pt", "Pt", "Pt", "Pt", "Pt", "Pt", "Pt", "Pt", "Pt", "Pt", "Pt", "Pt", "Pt", "Pt", "Pt", "Pt", "Pt", "Pt", "Pt", "Pt", "Pt", "Pt", "Pt", "Pt", "Pt"], "positions_angstrom": [[-5.374, -0.842, 5.75], [-5.374, 3.52, 5.75], [-2.687, -0.842, 5.75], [-2.687, 3.52, 5.75], [-0.0, 7.883, 5.75], [-0.0, 3.52, 5.75], [-8.06, 3.52, 5.75], [-8.06, -0.842, 5.75], [-5.374, 2.053, 5.5], [-5.374, 6.415, 5.5], [-2.688, 2.053, 5.5], [-2.688, 6.415, 5.5], [-0.001, 2.053, 5.5], [-0.001, 6.415, 5.5], [-8.061, -2.309, 5.5], [-8.061, 2.053, 5.5], [-6.717, 1.495, 6.079], [-6.717, 5.857, 6.079], [-4.031, 1.495, 6.079], [-4.031, 5.857, 6.079], [-1.344, 1.495, 6.079], [-1.344, 5.857, 6.079], [-9.404, -2.868, 6.079], [-9.404, 1.495, 6.079], [-6.718, 4.211, 6.15], [-6.718, -0.152, 6.15], [-4.031, 4.211, 6.15], [-4.031, -0.152, 6.15], [-1.344, 4.211, 6.15], [-1.344, -0.152, 6.15], [-9.404, -0.152, 6.15], [-9.404, 4.211, 6.15], [-6.717, 0.046, 7.84], [-6.717, 4.408, 7.84], [-4.03, 0.046, 7.84], [-4.03, 4.408, 7.84], [-1.344, 0.046, 7.84], [-1.344, 4.408, 7.84], [-9.404, 4.408, 7.84], [-9.404, 0.046, 7.84], [-6.717, 1.653, 7.819], [-6.717, -2.709, 7.819], [-4.03, 1.653, 7.819], [-4.03, 6.016, 7.819], [-1.344, 1.653, 7.819], [-1.344, 6.016, 7.819], [-9.404, -2.709, 7.819], [-9.404, 1.653, 7.819], [-5.373, 2.186, 8.544], [-5.373, -2.176, 8.544], [-2.687, 2.186, 8.544], [-2.687, 6.549, 8.544], [-0.0, 2.186, 8.544], [-0.0, 6.549, 8.544], [-8.06, -2.176, 8.544], [-8.06, 2.186, 8.544], [-5.373, 3.834, 8.544], [-5.373, -0.528, 8.544], [-2.687, 3.834, 8.544], [-2.687, -0.528, 8.544], [-0.0, 3.834, 8.544], [-0.0, 8.196, 8.544], [-8.06, -0.528, 8.544], [-8.06, 3.834, 8.544], [-5.372, 0.012, 10.133], [-5.37, 4.374, 10.124], [-2.69, 0.013, 10.139], [-2.687, 4.372, 10.126], [-0.003, 0.015, 10.13], [-0.002, 4.369, 10.125], [-8.056, 4.379, 10.121], [-8.063, 0.005, 10.133], [-5.376, 1.644, 10.127], [-5.368, 6.014, 10.145], [-2.686, 1.643, 10.137], [-2.688, 6.015, 10.14], [0.002, 1.642, 10.129], [-0.004, 6.013, 10.135], [-8.056, -2.713, 10.139], [-8.062, 1.644, 10.132], [-6.715, 2.203, 10.824], [-6.713, -2.153, 10.842], [-4.037, 2.204, 10.829], [-4.024, 6.575, 10.856], [-1.336, 2.203, 10.832], [-1.348, 6.568, 10.845], [-9.408, -2.16, 10.84], [-9.404, 2.204, 10.822], [-6.72, 3.828, 10.842], [-6.708, -0.527, 10.864], [-4.03, 3.822, 10.83], [-4.032, -0.518, 10.893], [-1.342, 3.824, 10.839], [-1.343, -0.523, 10.881], [-9.411, -0.538, 10.849], [-9.399, 3.838, 10.857], [-6.734, -0.683, 12.542], [-6.674, 3.677, 12.511], [-4.032, -0.684, 12.584], [-4.03, 3.687, 12.511], [-1.344, 8.031, 12.556], [-1.351, 3.68, 12.518], [-9.384, 3.673, 12.504], [-9.426, -0.688, 12.539], [-6.719, 2.034, 12.508], [-6.708, -2.312, 12.533], [-4.053, 2.025, 12.514], [-4.016, 6.422, 12.547], [-1.329, 2.024, 12.513], [-1.349, 6.405, 12.527], [-9.415, -2.338, 12.524], [-9.398, 2.043, 12.5], [-5.39, 1.438, 13.144], [-5.36, 5.757, 13.046], [-2.689, 1.451, 13.036], [-2.684, 5.748, 13.12], [-10.745, -2.947, 13.151], [-10.748, 1.404, 13.05], [-8.057, -2.9, 13.102], [-8.062, 1.389, 13.032], [-5.362, 4.248, 13.122], [-5.387, -0.132, 13.268], [-2.692, 4.221, 13.129], [-2.686, -0.087, 13.226], [-0.02, 4.246, 13.169], [0.03, 8.555, 13.219], [-8.081, -0.126, 13.131], [-8.026, 4.259, 13.163], [-7.953, 4.187, 15.295], [-6.37, 1.956, 15.546], [-5.694, 8.049, 15.407], [-10.476, 3.246, 15.271], [-8.969, 0.915, 15.559], [-8.235, 6.931, 15.537], [-12.855, 2.217, 15.561], [-11.754, -0.233, 15.582], [-10.799, 5.977, 15.615], [-4.619, 5.578, 15.603], [-14.528, -1.36, 15.572], [-13.344, 4.905, 15.41], [-6.396, 6.338, 17.439], [-5.581, 3.787, 17.436], [-4.587, 1.229, 17.442], [-9.033, 5.229, 17.507], [-8.191, 2.702, 17.491], [-7.249, 0.147, 17.5], [-11.787, 4.14, 17.527], [-10.804, 1.673, 17.412], [-9.966, -0.919, 17.503], [-14.507, 3.056, 17.468], [-13.532, 0.472, 17.508], [-12.696, -2.087, 17.454], [-7.268, 4.532, 19.432], [-6.373, 1.987, 19.432], [-5.477, 8.167, 19.432], [-9.955, 3.441, 19.432], [-9.06, 0.896, 19.432], [-8.164, 7.076, 19.432], [-12.642, 2.35, 19.432], [-11.746, -0.194, 19.432], [-10.851, 5.986, 19.432], [-4.582, 5.622, 19.432], [-14.433, -1.285, 19.432], [-13.537, 4.895, 19.432], [-6.373, 6.349, 21.395], [-5.477, 3.804, 21.395], [-4.582, 1.26, 21.395], [-9.06, 5.259, 21.395], [-8.164, 2.714, 21.395], [-7.268, 0.169, 21.395], [-11.746, 4.168, 21.395], [-10.851, 1.623, 21.395], [-9.955, -0.922, 21.395], [-14.433, 3.077, 21.395], [-13.537, 0.533, 21.395], [-12.642, -2.012, 21.395]]}, "structure_relaxed_by_DFT": {"cell_angstrom": [[0.0, 8.725, 0.0], [-10.747, -4.362, 0.0], [0.0, 0.0, 26.895]], "elements": ["Be", "Be", "Be", "Be", "Be", "Be", "Be", "Be", "O", "O", "O", "O", "O", "O", "O", "O", "Be", "Be", "Be", "Be", "Be", "Be", "Be", "Be", "O", "O", "O", "O", "O", "O", "O", "O", "Be", "Be", "Be", "Be", "Be", "Be", "Be", "Be", "O", "O", "O", "O", "O", "O", "O", "O", "Be", "Be", "Be", "Be", "Be", "Be", "Be", "Be", "O", "O", "O", "O", "O", "O", "O", "O", "Be", "Be", "Be", "Be", "Be", "Be", "Be", "Be", "O", "O", "O", "O", "O", "O", "O", "O", "Be", "Be", "Be", "Be", "Be", "Be", "Be", "Be", "O", "O", "O", "O", "O", "O", "O", "O", "Be", "Be", "Be", "Be", "Be", "Be", "Be", "Be", "O", "O", "O", "O", "O", "O", "O", "O", "Be", "Be", "Be", "Be", "Be", "Be", "Be", "Be", "O", "O", "O", "O", "O", "O", "O", "O", "Pt", "Pt", "Pt", "Pt", "Pt", "Pt", "Pt", "Pt", "Pt", "Pt", "Pt", "Pt", "Pt", "Pt", "Pt", "Pt", "Pt", "Pt", "Pt", "Pt", "Pt", "Pt", "Pt", "Pt", "Pt", "Pt", "Pt", "Pt", "Pt", "Pt", "Pt", "Pt", "Pt", "Pt", "Pt", "Pt", "Pt", "Pt", "Pt", "Pt", "Pt", "Pt", "Pt", "Pt", "Pt", "Pt", "Pt", "Pt"], "positions_angstrom": [[-5.374, -0.842, 5.75], [-5.374, 3.52, 5.75], [-2.687, -0.842, 5.75], [-2.687, 3.52, 5.75], [-0.0, 7.883, 5.75], [-0.0, 3.52, 5.75], [-8.06, 3.52, 5.75], [-8.06, -0.842, 5.75], [-5.374, 2.053, 5.5], [-5.374, 6.415, 5.5], [-2.688, 2.053, 5.5], [-2.688, 6.415, 5.5], [-0.001, 2.053, 5.5], [-0.001, 6.415, 5.5], [-8.061, -2.309, 5.5], [-8.061, 2.053, 5.5], [-6.717, 1.495, 6.079], [-6.717, 5.857, 6.079], [-4.031, 1.495, 6.079], [-4.031, 5.857, 6.079], [-1.344, 1.495, 6.079], [-1.344, 5.857, 6.079], [-9.404, -2.868, 6.079], [-9.404, 1.495, 6.079], [-6.718, 4.211, 6.15], [-6.718, -0.152, 6.15], [-4.031, 4.211, 6.15], [-4.031, -0.152, 6.15], [-1.344, 4.211, 6.15], [-1.344, -0.152, 6.15], [-9.404, -0.152, 6.15], [-9.404, 4.211, 6.15], [-6.717, 0.046, 7.84], [-6.717, 4.408, 7.84], [-4.03, 0.046, 7.84], [-4.03, 4.408, 7.84], [-1.344, 0.046, 7.84], [-1.344, 4.408, 7.84], [-9.404, 4.408, 7.84], [-9.404, 0.046, 7.84], [-6.717, 1.653, 7.819], [-6.717, -2.709, 7.819], [-4.03, 1.653, 7.819], [-4.03, 6.016, 7.819], [-1.344, 1.653, 7.819], [-1.344, 6.016, 7.819], [-9.404, -2.709, 7.819], [-9.404, 1.653, 7.819], [-5.373, 2.186, 8.544], [-5.373, -2.176, 8.544], [-2.687, 2.186, 8.544], [-2.687, 6.549, 8.544], [-0.0, 2.186, 8.544], [-0.0, 6.549, 8.544], [-8.06, -2.176, 8.544], [-8.06, 2.186, 8.544], [-5.373, 3.834, 8.544], [-5.373, -0.528, 8.544], [-2.687, 3.834, 8.544], [-2.687, -0.528, 8.544], [-0.0, 3.834, 8.544], [-0.0, 8.196, 8.544], [-8.06, -0.528, 8.544], [-8.06, 3.834, 8.544], [-5.37, 0.012, 10.133], [-5.367, 4.374, 10.128], [-2.686, 0.014, 10.14], [-2.684, 4.372, 10.13], [-0.0, 0.014, 10.133], [-0.0, 4.37, 10.128], [-8.053, 4.379, 10.123], [-8.063, 0.005, 10.137], [-5.374, 1.646, 10.125], [-5.366, 6.016, 10.144], [-2.685, 1.646, 10.137], [-2.685, 6.018, 10.138], [0.003, 1.645, 10.129], [-0.002, 6.016, 10.136], [-8.055, -2.71, 10.138], [-8.061, 1.646, 10.129], [-6.714, 2.197, 10.83], [-6.712, -2.156, 10.848], [-4.037, 2.2, 10.836], [-4.02, 6.571, 10.858], [-1.334, 2.199, 10.839], [-1.346, 6.566, 10.852], [-9.405, -2.164, 10.847], [-9.401, 2.2, 10.831], [-6.717, 3.828, 10.833], [-6.707, -0.524, 10.854], [-4.026, 3.823, 10.826], [-4.03, -0.515, 10.878], [-1.339, 3.827, 10.836], [-1.342, -0.52, 10.872], [-9.411, -0.536, 10.844], [-9.395, 3.84, 10.849], [-6.73, -0.668, 12.537], [-6.672, 3.693, 12.504], [-4.029, -0.671, 12.57], [-4.025, 3.7, 12.513], [-1.337, 8.046, 12.556], [-1.346, 3.693, 12.518], [-9.375, 3.688, 12.504], [-9.426, -0.678, 12.541], [-6.713, 2.042, 12.497], [-6.707, -2.301, 12.524], [-4.052, 2.036, 12.51], [-4.007, 6.431, 12.532], [-1.326, 2.034, 12.508], [-1.344, 6.416, 12.519], [-9.412, -2.33, 12.517], [-9.39, 2.052, 12.496], [-5.392, 1.453, 13.167], [-5.355, 5.786, 13.052], [-2.688, 1.466, 13.046], [-2.678, 5.772, 13.152], [-10.741, -2.936, 13.166], [-10.741, 1.437, 13.076], [-8.054, -2.887, 13.121], [-8.054, 1.408, 13.057], [-5.357, 4.274, 13.089], [-5.38, -0.12, 13.231], [-2.685, 4.238, 13.114], [-2.685, -0.07, 13.193], [-0.019, 4.271, 13.158], [0.036, 8.57, 13.179], [-8.08, -0.109, 13.102], [-8.016, 4.274, 13.139], [-7.874, 4.214, 15.291], [-6.417, 1.929, 15.515], [-5.703, 8.022, 15.371], [-10.417, 3.208, 15.239], [-9.019, 0.873, 15.532], [-8.268, 6.921, 15.503], [-12.836, 2.19, 15.518], [-11.794, -0.282, 15.518], [-10.846, 5.956, 15.578], [-4.615, 5.568, 15.557], [-14.559, -1.393, 15.511], [-13.394, 4.872, 15.397], [-6.424, 6.301, 17.38], [-5.587, 3.769, 17.373], [-4.62, 1.197, 17.38], [-9.089, 5.194, 17.443], [-8.224, 2.682, 17.427], [-7.28, 0.118, 17.431], [-11.807, 4.118, 17.437], [-10.86, 1.632, 17.38], [-9.988, -0.93, 17.442], [-14.518, 3.056, 17.394], [-13.572, 0.462, 17.443], [-12.717, -2.082, 17.412], [-7.296, 4.525, 19.325], [-6.4, 1.98, 19.325], [-5.504, 8.16, 19.325], [-9.982, 3.434, 19.325], [-9.087, 0.89, 19.325], [-8.191, 7.07, 19.325], [-12.669, 2.344, 19.325], [-11.773, -0.201, 19.325], [-10.878, 5.979, 19.325], [-4.609, 5.616, 19.325], [-14.46, -1.292, 19.325], [-13.564, 4.888, 19.325], [-6.4, 6.343, 21.288], [-5.504, 3.798, 21.288], [-4.609, 1.253, 21.288], [-9.087, 5.252, 21.288], [-8.191, 2.707, 21.288], [-7.296, 0.162, 21.288], [-11.773, 4.161, 21.288], [-10.878, 1.617, 21.288], [-9.982, -0.928, 21.288], [-14.46, 3.071, 21.288], [-13.564, 0.526, 21.288], [-12.669, -2.019, 21.288]]}, "run_times": ["search of a film's placings with PET-MAD (176 atoms): 111 s on 16 vCPUs (AMD EPYC).", "r²SCAN+rVV10 relaxation of a slab, 5 runs (48 to 176 atoms): 67 to 411 s each on 16 vCPUs (AMD EPYC, Intel Xeon).", "r²SCAN+rVV10 levels of a slab (176 atoms): 85 s on 16 vCPUs (AMD EPYC)."]}